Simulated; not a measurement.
{"formula": "Sc6Ir5In", "space_group": "Immm", "property": "orbital make-up of the electronic states", "method": {"name": "r²SCAN, with Löwdin's projections of the states", "program": "our DFT code", "known_error": "In our tests on 61 crystals, our DFT code and VASP agreed within 0.05 eV on a centre and 1 point on a share nine times in ten, but another choice of orbitals often changes a share by 10 to 60% of itself, and typically moves a centre by 0.1 eV, or by 0.3 for an early metal's d and 0.7 for a metal's p."}, "notes": ["Our DFT code projects the states on free atoms' orbitals, made orthogonal by Löwdin's method, and our own script averages over energy, so counts and shares are approximate.", "A shell's centre is the mean energy of the middle 80% of its filled states, over all its element's atoms, and its marks are the means around their 10% and 90% points. Its count includes its share of the bonds, so a formally empty shell has one too.", "Energies are from the Fermi level, and states are counted down to −12 eV, or −17 for Sc 3d, In 5s and In 5p. A shell may have gaps between its marks, so its centre is a mean and needn't be a level. Weight in a distant band can pull a mark far out, and the centre too.", "Densities of states are of both spins, and are converged to about 5%, except beside narrow peaks and in dips. Those at the Fermi level are averaged over about 0.1 eV, so beside a steep edge they take in its tail.", "The rest of the states lies in shells that aren't named, such as most elements' outer s, or in no orbital, as between the atoms. Most metals' empty p shells aren't projected on, so their neighbours' counts and shares take in part of that weight.", "The d shell of Sc is wide enough to take in part of the neighbours' states, so its weight in the filled states and at the Fermi level can be too high.", "These states are calculated without spin–orbit coupling, which would split In 5p and Ir 5d."], "structure": {"cell": {"a": 4.629, "b": 6.474, "c": 13.903}, "sites": [["Sc", "4g", 0, 0.2362, 0], ["Sc", "8l", 0, 0.2563, 0.328], ["Ir", "2b", 0, 0.5, 0.5], ["Ir", "4i", 0, 0, 0.1669], ["Ir", "4j", 0.5, 0, 0.3361], ["In", "2c", 0.5, 0.5, 0]], "relaxed_in": "r²SCAN", "starting_structure": "a calculated one from the Alexandria database"}, "values": {"filled_shells": {"Sc 3d": {"electrons_per_atom": 1.9, "centre_eV": -2.81, "lower_mark_eV": -4.8, "upper_mark_eV": -0.7}, "Ir 5d": {"electrons_per_atom": 8.1, "centre_eV": -3.04, "lower_mark_eV": -4.3, "upper_mark_eV": -1.8}, "In 5s": {"electrons_per_atom": 1.2, "centre_eV": -6.63, "lower_mark_eV": -8.0, "upper_mark_eV": -2.7}, "In 5p": {"electrons_per_atom": 2.6, "centre_eV": -2.96, "lower_mark_eV": -5.5, "upper_mark_eV": -0.7}}, "states_at_the_fermi_level_per_eV_per_atom": 0.2, "mean_states_per_eV_per_atom_in_ranges_from_the_fermi_level": {"−1.5 to 0 eV": 0.39, "−0.3 to 0 eV": 0.32, "0 to 0.3 eV": 0.24, "0 to 1.5 eV": 0.68}, "shares_at_the_fermi_level_percent": {"Ir 5d": 44, "Sc 3d": 25, "In 5p": 7, "In 5s": 3, "the rest": 21}, "states_at_the_fermi_level_per_eV_per_atom_of_its_element": {"Sc 3d": 0.099, "Ir 5d": 0.22, "In 5s": 0.078, "In 5p": 0.17}}, "ground_state": {"method": "r²SCAN", "program": "our DFT code", "energy_above_hull_meV_per_atom": 49, "magnetic_order": "none"}, "notes_on_the_results": {"notes": ["Within 1.5 eV of the Fermi level the density of states, per eV and atom and averaged over about 0.1 eV, is highest (1.07) at the upper end of that range. Within 1.5 eV of the Fermi level it is lowest (0.18) at +0.05 eV."]}, "run_times": {"this_property": ["Our DFT code, r²SCAN single point with density of states (12 atoms, 8×8×8 k-mesh, 15×15×15 k-mesh for the density of states): 1.7 min on 16 vCPUs (Intel Xeon)."]}}